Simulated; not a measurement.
{"formula": "Y6AgAl5", "space_group": "Cmmm", "property": "optical response and colour of a metal", "method": {"name": "r²SCAN", "program": "dft", "known_error": "In our tests on 21 metals, its reflectance near 633 nm missed the measured one by 4 percentage points in the median, but by 19 to 28 in copper, TiN and AuAl₂, and in an earlier test by 38 in VN."}, "notes": ["The spectrum is that of independent particles, without local fields or spin–orbit coupling. The free electrons' damping isn't calculated, but taken as 0.1 eV. The transitions between bands are smeared by 0.1 eV, and their lifetimes, which would smooth peaks and dips, are left out.", "A reflectance is a flat surface's at normal incidence, and the colour is that of its mirror reflection in daylight. They and ε are means over polarisations. The film is free-standing and has that mean ε, and the sunlight is AM1.5G. The sphere is far smaller than the wavelength, and a value for a range is a mean over photon energy.", "The lowest plasmon is taken as the first energy at which ε₁ rises through zero with an ε₂ under 2, or under 5 if that zero is sharp. The strongest peak of energy loss can lie far higher. Over 8 eV ε₁ often grazes zero, so the plasmon can be many eV wide, and another zero could have counted. Its energy hasn't been tested against measurement."], "structure": {"cell": {"a": 5.111, "b": 15.338, "c": 7.238}, "sites": [["Y", "4k", 0, 0, 0.2498], ["Y", "8n", 0, 0.3337, 0.2496], ["Ag", "2b", 0.5, 0, 0], ["Al", "2c", 0.5, 0, 0.5], ["Al", "4i", 0, 0.1647, 0], ["Al", "4j", 0, 0.1669, 0.5]], "relaxed_in": "r²SCAN", "starting_structure": "a calculated one from the Alexandria database"}, "values": {"unscreened_plasma_energy_of_free_electrons_eV": 2.86, "least_unscreened_plasma_energy_over_polarisations_eV": 2.73, "polarisation_of_plasmon_and_onset": "none, as they are those of the mean ε", "lowest_plasmon_eV": 13.12, "interband_onset_eV": null, "reflectance_percent": {"450 nm": 55, "550 nm": 58, "633 nm": 59, "650 nm": 59}, "permittivity_at_633_nm": {"ε1": -0.94, "ε2": 27}, "interband_ε2": {"0.5 eV": 20, "0.75 eV": 12, "1 eV": 17, "1.25 eV": 25, "1.5 eV": 35, "2 eV": 27, "3 eV": 15, "5 eV": 4.4}, "plasmonic_quality_−ε1/ε2_at_633_nm": 0.03, "colour_CIELAB": {"L*": 81, "a*": 1, "b*": 3, "C*": 3}, "sunlight_absorbed_by_an_opaque_piece_percent": 44, "daylight_through_a_10_nm_film_percent": 20, "width_of_hyperbolic_range_eV": 0.0, "absorption_of_a_small_sphere_in_water_um2_per_um3": {"400 to 700 nm": 14, "700 to 1350 nm": 3.2}, "mean_interband_ε2_from_800_to_2500_nm": 21}, "ground_state": {"method": "r²SCAN", "program": "dft", "energy_above_hull_meV_per_atom": 32, "magnetic_order": "none"}, "notes_on_the_results": {"notes": ["The free electrons' plasma energy is 2.86 eV (3.0 along a, 2.9 along b and 2.7 along c). The mean ε₁ first rises through zero at 0.66 eV, but with an ε₂ of 16 that is too damped to count as a plasmon. The lowest zero that is sharp, or has little loss, is the plasmon at 13.12 eV.", "Up to 8 eV, the mean ε₂ of the transitions between bands has local peaks of 36 at 1.6 eV and 6.3 at 6.5 eV. It is already over 1 at 0.3 eV, the lowest energy that is looked at, so no onset is given. A clear window, in which it stays under 1 just above the plasmon, is looked for only where the plasmon lies under 5 eV.", "At 633 nm, by axis, ε is 1.1 + 28i along a, −3.7 + 27i along b and −0.30 + 27i along c. Depending on the polarisation, it reflects 59% along a, 61% along b and 59% along c, a contrast of 2 points.", "The absorption of a small sphere of it in water has no strong, clear peak between 0.5 and 5 eV, but rises to 114 μm² per μm³ by 5 eV. The sphere's plasmon needs ε₁ near −3.5 and a small ε₂.", "From 1.79 eV to 2.00 eV, ε₁ is negative for one polarisation and positive for another, and that is the widest of several such stretches. But to count as hyperbolic it has to be larger in size than ε₂ in both, and no such range is 0.05 eV wide. Within that stretch it comes nearest at 1.87 eV, where ε is 2.3 + 29i along a, −2.4 + 30i along b and 0.69 + 29i along c."]}, "run_times": {"this_property": ["r²SCAN single point with independent-particle optics (12 atoms, 192 k-points, 96-point k-mesh for the optics, 162 bands, k·p interpolation between the k-points): 1.7 min on 4 vCPUs (AMD EPYC)."]}}